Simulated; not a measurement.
{"formula": "Rb3Ti3O(PO4)3(P2O7)", "space_group": "Pca2_1", "property": "a calculation that gave no result", "of": "the band gap as a Kohn–Sham gap plus an explicit derivative discontinuity", "method": {"name": "the GLLB-SC potential, starting from the crystal as relaxed in r²SCAN", "program": "GPAW 26.7.0", "in_general": "Kuisma and colleagues' potential (2010) models exact exchange, and jumps when an electron is added. It runs self-consistently on the ground state's structure, in any antiferromagnetic order, without spin–orbit coupling. Against measured gaps (Tran and Blaha's list, 2017), at measured cells, ours err by 0.35 eV without bias for 29 common s–p semiconductors. They average 0.8 eV too high for 19 wide-gap insulators, and 0.9 too low for four copper(I) compounds. GPAW gives the levels and the discontinuity, and our own scripts find the band edges. Any check in JDFTx uses pseudopotentials from an atomic solver of our own, since it can't read GPAW's files."}, "notes": ["Its times may leave out other runs that it had begun."], "structure": {"cell": {"a": 18.358, "b": 6.316, "c": 14.847}, "sites": [["Rb", "4a", 0.1486, 0.1321, 0], ["Rb", "4a", 0.1534, 0.1291, 0.5536], ["Rb", "4a", 0.176, 0.1513, 0.2785], ["Ti", "4a", 0.0444, 0.7439, 0.1528], ["Ti", "4a", 0.0514, 0.7441, 0.3897], ["Ti", "4a", 0.1476, 0.7524, 0.7811], ["P", "4a", 0.0025, 0.2457, 0.4204], ["P", "4a", 0.0101, 0.755, 0.6236], ["P", "4a", 0.1024, 0.2547, 0.7775], ["P", "4a", 0.2225, 0.641, 0.1284], ["P", "4a", 0.2269, 0.6437, 0.4373], ["O", "4a", 0.0164, 0.7587, 0.0198], ["O", "4a", 0.0285, 0.759, 0.5236], ["O", "4a", 0.0358, 0.4407, 0.1469], ["O", "4a", 0.0393, 0.0562, 0.1481], ["O", "4a", 0.0487, 0.4408, 0.3974], ["O", "4a", 0.0509, 0.0558, 0.3958], ["O", "4a", 0.0537, 0.2527, 0.8612], ["O", "4a", 0.0593, 0.2512, 0.6895], ["O", "4a", 0.067, 0.7594, 0.8627], ["O", "4a", 0.0705, 0.7481, 0.2696], ["O", "4a", 0.0818, 0.762, 0.6781], ["O", "4a", 0.1477, 0.7469, 0.117], ["O", "4a", 0.1509, 0.4527, 0.7795], ["O", "4a", 0.1546, 0.0645, 0.7805], ["O", "4a", 0.1556, 0.755, 0.4124], ["O", "4a", 0.2112, 0.7593, 0.8881], ["O", "4a", 0.2219, 0.4058, 0.1316], ["O", "4a", 0.2277, 0.4089, 0.4316], ["O", "4a", 0.2341, 0.7237, 0.5405], ["O", "4a", 0.2358, 0.7554, 0.7039]], "relaxed_in": "r²SCAN", "starting_structure": "a measured one from the Crystallography Open Database"}, "notes_on_the_results": {"notes": ["It was stopped before it finished."]}, "run_times": {"this_calculation": ["GPAW, GLLB-SC ground state and band-edge search, unfinished (124 atoms, 6 k-points): 20 h on 32 vCPUs (AMD EPYC)."]}}